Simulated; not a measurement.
{"film": "amorphous In–Ga oxide (In:Ga = 1:2)", "defect": "one added H", "method": "Plane-wave PAW DFT in VASP 6.6.1, with the potentials In_d, Ga_d_GW, Zn, O and H, at 450 eV, in a periodic amorphous cell of about 72 metal atoms, made self-consistent at the one k-point (¼, ¼, ¼). Each run begins with a rough one in PBEsol, which in a charged cell gives a BRMIX warning, as it starts from neutral atoms. Every run is a single point at a structure that r²SCAN relaxed in our DFT code, in a cell that a learned potential had quenched. A defect's structure is a minimum from a search about one site. It needn't be the lowest there, nor its charge the stable one. The cell has one defect for about 100 O, and a uniform background cancels any charge. Its O are matched to the perfect film's by the least movement, which also names any vacant site, and a distance from the defect is from the nearest of that site and its H. The O K edge is the absorption of X-rays by one O's 1s electron, in the dipole approximation, as the mean of three polarisations. The cell is made self-consistent, without spin, with a whole 1s electron or half of one taken from that O and from the cell, in the meta-GGA r²SCAN or LAK. With that density held, the empty levels are found at four special k-points. A line's energy is its level, plus the cost in total energy of the whole hole in the same functional, plus one constant for each method, which puts crystalline ZnO's highest peak at 537.6 eV, the median of seven published spectra, which span 1.1 eV. Lines are Gaussians, 1 eV wide at half height, and there are no vibrations or excitations of a second electron. Everything is for 528 to 548 eV. The edge is where the cross-section first reaches 0.25 Mb, the mean energy is weighted by it, and a peak is a maximum that stands out by 3% of the highest. An initial-state shift is the depth of r²SCAN's 1s level with no hole, less the mean in the perfect cell. For that, the levels of the half of the atoms that lie furthest from the defect are aligned with the perfect cell's. The O is the hydroxyl's, or at a vacancy the one within 4 Å whose level the vacancy changes most, up or down. It's compared with the O at the same site of the perfect film. A film's spectrum would be the mean over all its O. The initial-state shifts aren't corrected for the charged defect's periodic images or background. In, Ga and Zn count as bonded to O within 2.65, 2.35 and 2.5 Å, and to H within 2.45, 2.2 and 2.25, and H to O within 1.3.", "film's_making": "The film is modelled by 8 cubic, periodic and stoichiometric cells of 180 atoms, with no surface and no hydrogen of their own. A learned potential cooled each from a melt, at 10 K/ps from 1,900 to 700 K, at no pressure. r²SCAN relaxed the cells to zero pressure, though a cube keeps a shear stress of about 1 GPa, and aged them: it put a vacancy (neutral, and +2) or a proton at each O, or a hydride beside each metal atom, relaxed, undid that and relaxed again, and kept any form that was over 0.04 eV lower with no O–O or metal–metal bond. A wider search can still find lower ones. A sputtered or ALD film isn't made so, and its structure may differ.", "known_errors": "At three sites in r²SCAN with a whole hole, a 3×3×3 mesh in place of the four k-points changed the cross-section by 1% on average, and moved the edge and peaks by at most 0.1 eV, though a faint peak can come or go. No larger cell was tried, and no second code has repeated a spectrum.", "lab_check": "Six measured peaks of crystalline β-Ga₂O₃, In₂O₃ and Mg(OH)₂ were compared with our nearest ones. On the scale that we had fixed beforehand, from the highest peaks of ZnO and MgO, r²SCAN's with a whole hole were 1.0 eV off on average, or 30% of the peaks' spacing, which misses our bar of 15%. That matched different peaks of MgO, so after seeing the spectra we set the scale here on ZnO alone. On it the miss is 0.5 eV (15%) with a whole hole in either functional, which is no fresh test. Half a hole does as well on the oxides, but gives no separate first peak in the hydroxide. The heights weren't checked, and we found no measured spectrum of a film like these or of a defect.", "series": "O K edges: added H atoms in amorphous In–Ga oxide (In:Ga = 1:2)", "cell": {"name": "cell 5, site 92", "atoms_with_no_defect": "In24 Ga48 O108", "side_Å": 13.04, "film's_density_g/cm³": 5.82}, "charge": "+1", "hydrogen_is": "a hydroxyl", "atoms_within_4_Å_of_the_defect_or_described_below,_by_their_numbers_in_this_cell,_xyz_in_Å": "H 180: 0.00 0.00 0.00; O 136: 0.33 -0.76 0.57; O 94: -0.60 1.23 -0.69; Ga 37: -1.38 -0.12 -1.85; In 5: 1.80 0.63 1.52; O 91: -0.28 -1.71 -1.96; In 15: -1.79 -1.34 1.39; Ga 24: 0.41 -2.64 -0.32; O 131: -2.56 -1.07 -0.61; In 13: -1.27 2.36 1.03; O 153: 2.57 1.30 -0.25; O 89: 0.27 1.68 2.38; In 17: 1.11 1.99 -1.86; O 137: 0.09 0.59 -3.16; O 154: -2.57 0.75 1.84; O 92: -0.75 -3.17 1.05; O 169: 2.07 -2.94 0.54; O 85: 2.02 -0.89 2.95; In 9: 1.40 -1.19 -3.22; O 121: -1.14 -1.07 3.37; O 80: 2.68 0.49 -2.67; O 176: -2.72 0.74 -2.75", "O": "atom 136", "is": "a hydroxyl's O", "neighbours_(and_how_many_O_each_metal_has)": "Ga at 2.09 Å (5 O), In at 2.23 Å (5 O), In at 2.35 Å (6 O); H at 1.007 Å", "from_the_defect_Å": 1.01, "in_the_perfect_film": "Ga at 1.95 Å (5 O), In at 2.14 Å (5 O), In at 2.23 Å (6 O)", "moved_from_there_Å": 0.31, "initial-state_shift_in_r²SCAN_eV": 0.25, "of_which_the_change_from_the_perfect_film_eV": 0.97, "absorption_in_the_perfect_film": {"cross-section_in_Mb_at_every_0.5_eV_from_528_eV": {"r²SCAN, whole hole": "0.00 0.00 0.00 0.00 0.02 0.06 0.14 0.29 0.53 0.75 0.81 0.78 0.80 0.81 0.74 0.61 0.51 0.53 0.63 0.79 0.85 0.86 0.83 0.72 0.59 0.57 0.51 0.42 0.37 0.35 0.37 0.35 0.32 0.31 0.34 0.34 0.33 0.33 0.33 0.31 0.32", "r²SCAN, half a hole": "0.00 0.00 0.00 0.01 0.04 0.10 0.19 0.34 0.53 0.72 0.76 0.75 0.90 1.01 0.88 0.63 0.53 0.57 0.73 0.89 1.02 1.07 1.02 0.83 0.75 0.78 0.71 0.58 0.51 0.49 0.46 0.40 0.38 0.39 0.40 0.38 0.38 0.39 0.36 0.36 0.36", "LAK, whole hole": "0.00 0.00 0.00 0.00 0.02 0.07 0.15 0.31 0.52 0.72 0.76 0.75 0.79 0.83 0.75 0.59 0.50 0.50 0.59 0.75 0.82 0.84 0.79 0.68 0.56 0.54 0.50 0.42 0.38 0.36 0.36 0.35 0.32 0.32 0.34 0.34 0.32 0.33 0.33 0.31 0.31"}, "peaks_in_eV_(and_Mb)": {"r²SCAN, whole hole": "534.3 (0.82), 538.4 (0.86), 545.3 (0.34)", "r²SCAN, half a hole": "534.5 (1.01), 538.6 (1.08)", "LAK, whole hole": "534.4 (0.83), 538.4 (0.84), 545.2 (0.34)"}, "edge_eV": {"r²SCAN, whole hole": 531.39, "r²SCAN, half a hole": 531.21, "LAK, whole hole": 531.35}, "mean_energy_eV": {"r²SCAN, whole hole": 538.32, "r²SCAN, half a hole": 538.52, "LAK, whole hole": 538.32}}, "absorption_with_the_defect": {"cross-section_in_Mb_at_every_0.5_eV_from_528_eV": {"r²SCAN, whole hole": "0.00 0.00 0.00 0.00 0.00 0.00 0.00 0.01 0.03 0.07 0.21 0.47 0.74 0.79 0.67 0.62 0.71 0.78 0.71 0.63 0.65 0.82 1.05 1.17 1.28 1.20 0.99 0.84 0.74 0.71 0.65 0.50 0.40 0.34 0.31 0.28 0.27 0.29 0.30 0.30 0.30", "r²SCAN, half a hole": "0.00 0.00 0.00 0.00 0.00 0.00 0.01 0.02 0.05 0.11 0.24 0.45 0.68 0.71 0.62 0.69 0.79 0.72 0.55 0.49 0.54 0.73 0.91 1.04 1.13 1.09 1.07 1.14 1.12 1.16 1.19 1.00 0.70 0.51 0.42 0.36 0.37 0.38 0.38 0.37 0.36", "LAK, whole hole": "0.00 0.00 0.00 0.00 0.00 0.00 0.00 0.01 0.02 0.07 0.18 0.41 0.68 0.78 0.69 0.63 0.71 0.78 0.72 0.64 0.63 0.75 1.00 1.15 1.24 1.20 1.01 0.85 0.72 0.66 0.64 0.53 0.42 0.35 0.31 0.29 0.27 0.28 0.29 0.29 0.30"}, "peaks_in_eV_(and_Mb)": {"r²SCAN, whole hole": "534.3 (0.80), 536.5 (0.78), 540.1 (1.28)", "r²SCAN, half a hole": "534.3 (0.73), 536.1 (0.80), 540.1 (1.14), 542.8 (1.20)", "LAK, whole hole": "534.4 (0.78), 536.5 (0.78), 540.2 (1.25)"}, "edge_eV": {"r²SCAN, whole hole": 533.1, "r²SCAN, half a hole": 533.04, "LAK, whole hole": 533.19}, "mean_energy_eV": {"r²SCAN, whole hole": 539.57, "r²SCAN, half a hole": 540.18, "LAK, whole hole": 539.61}}, "change_from_the_perfect_film_eV": {"edge": {"r²SCAN, whole hole": 1.71, "r²SCAN, half a hole": 1.83, "LAK, whole hole": 1.84}, "mean energy": {"r²SCAN, whole hole": 1.25, "r²SCAN, half a hole": 1.66, "LAK, whole hole": 1.29}}, "run_times": ["r²SCAN ground state, with core levels and field gradients, in VASP, 2 runs (180 to 181 atoms): 662 to 701 s each on 16 vCPUs (AMD EPYC, Intel Xeon).", "r²SCAN single point with a core hole, and its absorption at that density, in VASP, 2 runs (180 to 181 atoms): 2,089 to 2,310 s each on 16 vCPUs (Intel Xeon).", "r²SCAN single point with half a core hole, and its absorption at that density, in VASP, 2 runs (180 to 181 atoms): 1,881 to 3,246 s each on 16 vCPUs (Intel Xeon).", "LAK single point with a core hole, and its absorption at that density, in VASP, 2 runs (180 to 181 atoms): 2,048 to 3,280 s each on 16 vCPUs (AMD EPYC, Intel Xeon).", "LAK ground state, with core levels and field gradients, in VASP, 2 runs (180 to 181 atoms): 802 to 1,024 s each on 16 vCPUs (AMD EPYC, Intel Xeon)."]}